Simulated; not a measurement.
{"formula": "Sc3SnC", "space_group": "Pm-3m", "property": "core-level shift in X-ray photoemission", "of": {"line": "Sn 3d", "reference": "white tin, in space group 141"}, "method": {"name": "r²SCAN without spin–orbit coupling, with a core electron lifted to the Fermi level on one atom in a supercell of 40 atoms, and the valence electrons relaxed (ΔSCF). Our own script subtracts the reference crystal's result", "program": "VASP 6.6.1", "known_error": "In our tests on 43 lines of metals it missed the measured shifts by 0.3 eV on average, and Pd's and Pt's in intermetallics were about 0.6 too high."}, "notes": ["A positive shift is a higher binding energy than the reference's. The initial-state part is from the level's depth in the ground state, and the screening part is positive where the hole is screened less well than in the reference. Satellites, vibrations and surfaces are left out.", "The level's depth is from the crystal's own cell, and the screening part from two runs of the supercell with the same settings, with the hole and without. There the hole's atom is a species of its own, and the others may have softer PAW files.", "The reference was calculated at its measured structure."], "values": {"binding_energy_from_the_fermi_level_eV": 484.91, "binding_energy_shift_eV": 0.01, "initial_state_part_eV": -0.21, "screening_part_eV": 0.22, "counted_from": "the Fermi level", "reference_counted_from": "the Fermi level"}, "structure": {"cell": {"a": 4.523}, "sites": [["Sc", "3c", 0, 0.5, 0.5], ["Sn", "1a", 0, 0, 0], ["C", "1b", 0.5, 0.5, 0.5]], "relaxed_in": "r²SCAN", "starting_structure": "a calculated one from the Materials Project"}, "ground_state": {"method": "r²SCAN", "program": "our DFT code", "energy_above_hull_meV_per_atom": 0, "magnetic_order": "none"}, "run_times": {"this_property": ["VASP, r²SCAN ground state with its core levels, 2 runs: 29 s (5 atoms, 11×11×11 k-mesh) and 51 s (2 atoms, 4,320 k-points) on 16 vCPUs (AMD EPYC).", "VASP, r²SCAN ΔSCF core-level binding energy from a ground state and a core-hole run, 2 runs: 2.8 min (32 atoms, 3×3×3 k-mesh) and 5.0 min (40 atoms, 32 k-points) on 16 vCPUs.", "Together these used 2.4 vCPU-hours.", "Its runs, timed or not, include those on its reference."]}}